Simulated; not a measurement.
{"formula": "Na2SrIrO4", "space_group": "I-4m2", "property": "relaxed structure and formation energy", "method": {"name": "r²SCAN", "program": "dft", "known_error": "On oxides and halides in our tests, it missed measured formation enthalpies by 0.07 eV per atom and volumes by 1% on average. Its competing phases and elements may have used any of our builds. Put on one zero, their energies agreed within 0.13 meV per atom in nine of ten, but about one magnetic run in fifty ended in another state."}, "notes": ["A learned potential took the relaxation's first steps, and DFT finished it. No distortion of lower symmetry was looked for, except any that an order of spins or orbitals brings, so the crystal may be unstable against one.", "The values with spin–orbit coupling rest on a further run, with no atom moved and the spins started along c. All the others leave it out.", "The hull is built from a list of measured and predicted phases of these elements, in the same method. Most of those were relaxed by a learned potential and then loosely by DFT, which in a few left the potential's cell as it was.", "In our tests the cohesive energies of 22 transition metals missed by 0.4 eV per atom on average, and a compound carries its elements' errors in proportion.", "A label such as Na1 counts that element's sites, in the structure's order.", "The formation energy is relative to bcc Na, fcc Sr (ferromagnetic in r²SCAN, unlike the real metal; the moments lower that metal by about 8 meV per Sr atom), fcc Ir and O₂ molecules.", "Our list of phases has no other structure of this formula, so none was compared.", "Its gap is called direct or indirect in the zone of the magnetic cell, which is twice as large as the crystal's primitive cell and folds its bands.", "With spin–orbit coupling a gap in r²SCAN is usually too narrow, so it needn't be nearer the real one than the gap without.", "The magnetic orders were compared without spin–orbit coupling, which is strong on Ir, and can change which is lowest.", "r²SCAN can choose the wrong magnetic order, or give one to a crystal that really has none."], "caution": "Some of these results are doubtful; see the notes after them.", "values": {"formation_energy_eV_per_atom": -1.773, "energy_above_hull_meV_per_atom": 45, "cohesive_energy_eV_per_atom": 4.58, "band_gap_eV": 1.1, "gap_is_direct": false, "least_direct_gap_eV": 1.13, "density_g_per_cm3": 5.74, "volume_Å3_per_atom": 14.09, "magnetic_order": "antiferromagnetic", "kind_of_order_is_decided_in_this_method": true, "net_moment_μB_per_formula_unit": 0.0, "formation_energy_with_spin_orbit_eV_per_atom": -1.777, "band_gap_with_spin_orbit_eV": 0.95, "dimensions_of_bonding": 3, "is_polar": false, "nearest_neighbours_Å": {"Ir–O": 1.9, "Na–O": 2.25, "Sr–O": 2.65}, "neighbours": {"Na1": "8 O at 2.65 Å [NaO₈ cube]", "Na2": "4 O at 2.25 Å [NaO₄ square]", "Sr": "8 O at 2.65 Å [SrO₈ cube]", "Ir": "4 O at 1.90 Å [IrO₄ square]", "O": "1 Ir at 1.90 Å, 3 Na (1 at 2.25 and 2 at 2.65 Å) and 2 Sr at 2.65 Å"}, "shortest_distances_of_other_pairs_Å": {"Na–Sr": 3.28, "Na–Ir": 3.28, "Na–Na": 3.36, "Sr–Ir": 3.36}, "lowest_mixture_of_other_formulas": [{"formula": "NaSr3IrO6", "space_group": "R-3c", "share_of_atoms": 0.458, "formation_energy_eV_per_atom": -2.314, "structure_is_from": "the Materials Project"}, {"formula": "Na3IrO4", "space_group": "C2/m", "share_of_atoms": 0.333, "formation_energy_eV_per_atom": -1.464, "structure_is_from": "our own calculations"}, {"formula": "Na4IrO4", "space_group": "I4/m", "share_of_atoms": 0.188, "formation_energy_eV_per_atom": -1.438, "structure_is_from": "the Materials Project"}, {"formula": "Ir", "share_of_atoms": 0.021}], "energy_above_that_mixture_meV_per_atom": 45}, "structure": {"cell": {"a": 5.866, "c": 6.552}, "sites": [["Na", "2a", 0, 0, 0], ["Na", "2c", 0, 0.5, 0.25], ["Sr", "2b", 0, 0, 0.5], ["Ir", "2d", 0, 0.5, 0.75], ["O", "8h", 0.2711, 0.7711, 0.25]], "relaxed_in": "r²SCAN", "before_relaxation": {"source": "a calculated one from the Alexandria database", "space_group": "I-4m2", "cell": {"a": 5.946, "c": 6.646}, "sites": [["Na", "2a", 0, 0, 0], ["Na", "2c", 0, 0.5, 0.25], ["Sr", "2b", 0, 0, 0.5], ["Ir", "2d", 0, 0.5, 0.75], ["O", "8h", 0.2714, 0.7714, 0.25]]}}, "notes_on_the_results": {"notes": ["Through its 8 O, Na1 shares faces with 2 Sr, edges with 4 Na, 4 Sr and 4 Ir, and corners with 8 Na. Through its 4 O, Na2 shares edges with 4 Na and 4 Sr, and corners with 4 Ir. Through its 8 O, Sr shares faces with 2 Na, edges with 8 Na and 4 Ir, and corners with 8 Sr. Through its 4 O, Ir shares edges with 4 Na and 4 Sr, and corners with 4 Na.", "Without a U, the gap in r²SCAN of a compound with moments on an open d shell can be several times too narrow."]}, "run_times": {"relaxation_and_ground_state": ["The learned potential PET-MAD, first guess at the structure, which DFT may not use (8 atoms): 8 s on 4 vCPUs (AMD EPYC).", "r²SCAN single point, 13 runs: from 7 s (8 atoms, 5×5×5 k-mesh, light settings) to 33 s (32 atoms, 32 k-points, spin-polarised, light settings) on 4 vCPUs (Intel Xeon), summing to 4.0 min.", "r²SCAN single point (16 atoms, 192 k-points, spin-polarised): 13 s on 16 vCPUs (Intel Xeon).", "r²SCAN relaxation (8 atoms, 192 k-points, spin-polarised, 5 steps): 22 s on 4 vCPUs (Intel Xeon).", "r²SCAN relaxation (16 atoms, 192 k-points, spin-polarised, 4 steps): 27 s on 16 vCPUs (Intel Xeon).", "r²SCAN single point with band energies, 2 runs (16 atoms, 192 k-points, spin-polarised): 8 s (bands at 11 k-points) and 28 s (bands at 64 k-points) on 16 vCPUs.", "r²SCAN single point with band energies (16 atoms, 32 k-points, bands at 11 k-points, spin-polarised): 21 s on 4 vCPUs (Intel Xeon).", "r²SCAN+SOC single point with band energies, 2 runs (16 atoms, 32 k-points): 18 s (with a search for the band edges over many further k-points) and 25 s (bands at 11 k-points) on 16 vCPUs (Intel Xeon).", "Together these used 51 vCPU-minutes."]}}